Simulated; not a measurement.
{"film": "amorphous In–Zn oxide (In:Zn = 1:5)", "defect": "one added H", "method": "Plane-wave PAW DFT in VASP 6.6.1, with the potentials In_d, Ga_d_GW, Zn, O and H, at 450 eV, in a periodic amorphous cell of about 72 metal atoms, made self-consistent at the one k-point (¼, ¼, ¼). Each run begins with a rough one in PBEsol, which in a charged cell gives a BRMIX warning, as it starts from neutral atoms. Every run is a single point at a structure that r²SCAN relaxed in our DFT code, in a cell that a learned potential had quenched. A defect's structure is a minimum from a search about one site. It needn't be the lowest there, nor its charge the stable one. The cell has one defect for about 100 O, and a uniform background cancels any charge. Its O are matched to the perfect film's by the least movement, which also names any vacant site, and a distance from the defect is from the nearest of that site and its H. r²SCAN and LAK are meta-GGAs, and HSE06 is a screened hybrid. A quadrupole coupling, as NMR sees it, is C_Q = eQV_zz/h, where V_zz is the largest principal value in size of the electric field gradient at the nucleus, with the atoms at rest and no spin. η is that tensor's asymmetry, from 0 to 1, and near 1 the sign of C_Q means little. Q is 2.85783 for ²H, −25.58 for ¹⁷O, 772 for ¹¹⁵In, 107 for ⁷¹Ga and 122 for ⁶⁷Zn, in mb (Pyykkö, Mol. Phys. 116, 1328, 2018), the last good to 8%. The cores are frozen, so their polarisation is left out. The atoms described are any H, any hydroxyl's O, the nearest metal to any H on metal and, where electrons are trapped, the nearby metal or pair of metals whose spheres gain most s electrons in r²SCAN. Beside an H, those must also match the metals that hold the electrons in our DFT code. If that leaves no O or no metal, the most changed one is added, which is that within 4 Å whose 1s level the defect moves most, up or down. In, Ga and Zn count as bonded to O within 2.65, 2.35 and 2.5 Å, and to H within 2.45, 2.2 and 2.25, and H to O within 1.3.", "film's_making": "The film is modelled by 6 cubic, periodic and stoichiometric cells of 150 atoms, with no surface and no hydrogen of their own. A learned potential cooled each from a melt, at 30 K/ps from 1,900 to 700 K, at no pressure. Most compositions were cooled more slowly, but those like this one then tend to crystallise. 2 more of this film's cells were dropped for beginning to crystallise. r²SCAN relaxed the cells to zero pressure, though a cube keeps a shear stress of about 1 GPa, and aged them: it put a vacancy (neutral, and +2) or a proton at each O, or a hydride beside each metal atom, relaxed, undid that and relaxed again, and kept any form that was over 0.04 eV lower with no O–O or metal–metal bond. A wider search can still find lower ones. A sputtered or ALD film isn't made so, and its structure may differ.", "known_errors": "Against PySCF's r²SCAN with all electrons in 11 small molecules, the gradients at In, Ga and Zn were on average 10 to 12% too small with the usual potentials, and 2 to 4% with semicore ones, which free the next s and p shells. With either they were about 4% too small at O, and 3% too large at H. In four cells of amorphous InGaZnO₄, semicore potentials raised In's by 10%, Ga's by 9% and Zn's by 4%. No value here is corrected for that. In five defects' cells with the usual potentials, a cutoff of 600 eV or four k-points moved an element's in r²SCAN by under 1% on average. No larger cell was tried, and no second code has repeated a film.", "lab_check": "Against seven measured couplings of Zn, Ga and O in crystalline oxides and hydroxides, r²SCAN's median miss was 20%, which misses our bar of 15%, LAK's 20% and HSE06's 18%. r²SCAN's were 20 to 26% too small at three Ga, 43% at the one Zn, and up to 17% too large at three O. With semicore potentials, which we tried afterwards, its median miss was 18%. We found none at In or H, or in a film.", "series": "Quadrupole couplings: added H atoms in amorphous In–Zn oxide (In:Zn = 1:5)", "cell": {"name": "cell 3, site 145", "atoms_with_no_defect": "In12 Zn60 O78", "side_Å": 12.24, "film's_density_g/cm³": 5.92}, "charge": "−1", "hydrogen_is": "a hydroxyl", "atoms_within_4_Å_of_the_defect_or_described_below,_by_their_numbers_in_this_cell,_xyz_in_Å": "H 150: 0.00 0.00 0.00; O 84: -0.87 -0.17 -0.41; O 104: 1.25 0.59 1.54; Zn 34: -0.42 0.10 2.36; Zn 19: 2.03 -0.34 -1.25; Zn 68: -2.09 1.45 -0.12; Zn 66: 1.14 2.22 0.54; Zn 64: -1.62 -1.97 0.34; O 92: 1.76 -1.91 -0.10; Zn 69: -0.93 -0.09 -2.47; O 144: 1.85 1.53 -1.14; O 133: -0.77 -1.93 2.11; O 86: 0.70 -1.18 -2.67; O 111: -2.12 1.08 1.89; Zn 40: 0.51 -2.73 -1.42; Zn 12: 1.27 -2.36 1.73; O 147: -0.65 1.70 -3.05; O 145: -1.50 3.28 -0.47; O 83: -3.45 -1.34 0.46; O 148: -1.32 -3.40 -0.93; O 141: -2.45 -1.29 -2.65; Zn 61: 1.37 1.95 -3.03; Zn 53: -0.43 4.01 1.06", "about_this_form": ["In r²SCAN this form's highest filled level lies over the conduction edge or within 0.3 eV of it, so in a larger cell the band may take its electrons.", "Its H is bonded as at charge +1, and metals nearby trap the two further electrons. Except in Ga-rich films with no In, such forms nearly always lie over their site's form at +1 in HSE06, even with the Fermi level at the conduction edge.", "The film doesn't go back once this defect is undone, so its changes include a lasting rearrangement."], "nuclei": [{"nucleus": "²H of atom 150", "is": "a hydroxyl's H", "neighbours_(and_how_many_O_each_metal_has)": "nearest O at 0.977 and 2.07 Å; its O has Zn at 2.04 Å (4 O), Zn at 2.06 Å (4 O), Zn at 2.09 Å (4 O)", "C_Q_MHz": {"r²SCAN": 0.259, "LAK": 0.258, "HSE06": 0.26}, "η": {"r²SCAN": 0.01, "LAK": 0.01, "HSE06": 0.01}}, {"nucleus": "¹⁷O of atom 84", "is": "a hydroxyl's O", "neighbours_(and_how_many_O_each_metal_has)": "Zn at 2.04 Å (4 O), Zn at 2.06 Å (4 O), Zn at 2.09 Å (4 O); H at 0.977 Å", "from_the_defect_Å": 0.98, "in_the_perfect_film": "Zn at 1.97 Å (4 O), Zn at 1.99 Å (4 O), Zn at 2.01 Å (4 O), Zn at 2.03 Å (4 O)", "moved_from_there_Å": 0.07, "in_the_perfect_film_in_r²SCAN": {"C_Q_MHz": -2.26, "η": 0.56}, "C_Q_MHz": {"r²SCAN": -6.0, "LAK": -6.33, "HSE06": -6.04}, "η": {"r²SCAN": 0.43, "LAK": 0.4, "HSE06": 0.43}}, {"nucleus": "⁶⁷Zn of atom 66", "is": "a metal with a share of the trapped electrons", "neighbours": "O at 1.92, 1.95 and 2.29 Å; nearest metal Zn at 2.43 Å", "from_the_defect_Å": 2.55, "in_the_perfect_film": "O at 1.91, 1.93, 2.03 and 2.04 Å; nearest metal Zn at 2.70 Å", "moved_from_there_Å": 1.23, "s_electrons_gained_in_r²SCAN": 0.1, "in_the_perfect_film_in_r²SCAN": {"C_Q_MHz": 21.5, "η": 0.3}, "C_Q_MHz": {"r²SCAN": 33.5, "LAK": 34.4, "HSE06": 35.0}, "η": {"r²SCAN": 0.48, "LAK": 0.51, "HSE06": 0.55}}, {"nucleus": "⁶⁷Zn of atom 53", "is": "a metal with a share of the trapped electrons", "neighbours": "O at 1.93, 2.00 and 2.05 Å; nearest metal Zn at 2.43 Å", "from_the_defect_Å": 4.16, "in_the_perfect_film": "O at 1.91, 2.02, 2.05 and 2.08 Å; nearest metal Zn at 2.70 Å", "moved_from_there_Å": 0.56, "s_electrons_gained_in_r²SCAN": 0.09, "in_the_perfect_film_in_r²SCAN": {"C_Q_MHz": 14.7, "η": 0.9}, "C_Q_MHz": {"r²SCAN": -16.6, "LAK": -17.4, "HSE06": -18.1}, "η": {"r²SCAN": 0.71, "LAK": 0.68, "HSE06": 0.66}}], "other_atoms_within_4_Å": {"columns": "the atom (and its neighbours), its distance from the defect in Å, C_Q in MHz in the perfect film in r²SCAN, the same here in r²SCAN, LAK and HSE06, and η here in r²SCAN", "rows": ["O 104 (Zn3, was Zn4) 2.07 3.43 3.18 3.04 3.26 0.69", "Zn 34 (4 O) 2.40 10.5 13.2 13.3 13.6 0.57", "Zn 19 (4 O) 2.41 -21.1 -25.1 -25.5 -26.4 0.88", "Zn 68 (4 O) 2.54 -15.9 17.9 18.4 18.4 0.04", "Zn 64 (4 O) 2.57 4.9 20.4 21.0 21.0 0.31", "O 92 (Zn4) 2.60 2.87 2.57 2.44 2.62 0.28", "Zn 69 (4 O) 2.64 -13.5 21.0 21.6 21.7 0.90", "O 144 (Zn4) 2.66 -1.25 -1.69 -1.59 -1.73 0.87", "O 133 (Zn4) 2.96 -2.28 -2.19 -2.08 -2.28 0.07", "O 86 (InZn3) 3.01 -2.52 -2.36 -2.20 -2.53 0.66", "O 111 (InZn3) 3.04 2.27 2.23 2.05 2.38 0.58", "Zn 40 (4 O) 3.12 -10.6 -13.2 -13.4 -13.6 0.50", "Zn 12 (4 O, was 5 O) 3.19 -21.4 -17.6 -18.0 -18.1 0.80", "O 147 (InZn3) 3.55 2.11 2.59 2.46 2.65 0.31", "O 145 (InZn3) 3.63 -2.43 -2.36 -2.32 -2.55 0.45", "O 83 (In2Zn2) 3.73 3.21 2.82 2.65 2.97 0.58", "O 148 (InZn3) 3.76 -2.90 -2.94 -2.80 -3.08 0.61", "O 141 (Zn4) 3.83 1.63 1.95 1.87 1.99 0.38", "Zn 61 (4 O) 3.86 14.7 -16.2 -16.5 -16.7 0.85"]}, "run_times": ["r²SCAN ground state, with core levels and field gradients, in VASP, 2 runs (150 to 151 atoms): 383 to 508 s each on 16 vCPUs (AMD EPYC).", "LAK ground state, with core levels and field gradients, in VASP (151 atoms): 392 s on 16 vCPUs (AMD EPYC).", "HSE06 ground state, with core levels and field gradients, in VASP (151 atoms): 2,049 s on 16 vCPUs (AMD EPYC)."]}